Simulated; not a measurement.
{"formula": "VRh6Pt", "space_group": "P4/mmm", "property": "electric field gradients and quadrupole couplings", "method": {"name": "r²SCAN", "program": "dft", "known_error": "These runs use's own PAW data, which differ from the ground state's."}, "notes": ["The gradients are for atoms at rest. Vzz is the tensor's principal value of largest size. A coupling is the size of eQVzz/h, for the isotope's tabulated quadrupole moment Q (Stone, IAEA, INDC(NDS)-0833, 2021). A site's number counts its element's sites in the structure's order.", "Spin–orbit coupling is left out, which can move the gradients at and beside Pt. In our tests it moved some heavy elements' by next to nothing, and Bi's in Bi₂Se₃ by over half.", "We haven't compared a gradient at Pt with measurement, so the known error doesn't cover it."], "caution": "Some of these results are doubtful; see the notes after them.", "structure": {"cell": {"a": 5.4, "c": 3.783}, "sites": [["V", "1a", 0, 0, 0], ["Rh", "2f", 0, 0.5, 0], ["Rh", "4k", 0.2437, 0.2437, 0.5], ["Pt", "1c", 0.5, 0.5, 0]], "relaxed_in": "r²SCAN", "starting_structure": "a calculated one from the Alexandria database"}, "values": {"sites": {"V": {"Vzz_1e21_V_per_m2": -0.79, "asymmetry": 0.0, "isotope": "51V", "quadrupole_coupling_size_MHz": 0.993, "highest_NQR_line_MHz": 0.213}, "Rh1": {"Vzz_1e21_V_per_m2": 1.82, "asymmetry": 0.13}, "Rh2": {"Vzz_1e21_V_per_m2": -0.83, "asymmetry": 0.53}, "Pt": {"Vzz_1e21_V_per_m2": 0.83, "asymmetry": 0.0, "Vzz_axis": "along c"}}}, "ground_state": {"method": "r²SCAN", "program": "dft", "energy_above_hull_meV_per_atom": 41, "magnetic_order": "none"}, "notes_on_the_results": {"notes": ["By Löwdin's projections in the DFT code, Pt's d orbitals hold 8.88 electrons, and dxy + dx²−y² − (dxz + dyz)/2 − dz² is −0.06, with z along the axis of Vzz. These counts move charge from anions to cations, so they compare only between sites with like neighbours, and to about 0.03 electron. A positive imbalance makes Vzz more positive, but uneven p orbitals, which aren't counted, often outweigh it.", "The gradient at Pt is what is left of large parts that cancel.", "At V, Rh1 and Rh2, a coarser mesh of k-points may change the gradient by up to a quarter, or by 0.04 × 10²¹ V/m² where it is small."]}, "run_times": {"this_property": ["r²SCAN single point with electric field gradients (8 atoms, 3,564 k-points): 46 s on 4 vCPUs (Intel Xeon).", "r²SCAN single point with electric field gradients on a coarser k-mesh as a check (8 atoms, 1,764 k-points): 90 s on 4 vCPUs (Intel Xeon).", "r²SCAN single point (8 atoms, 784 k-points): 22 s on 4 vCPUs (AMD EPYC).", "Together these used 11 vCPU-minutes."]}}